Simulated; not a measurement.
{"formula": "LaCu2As2O4Se2", "space_group": "C2/m", "property": "electric field gradients and quadrupole couplings", "method": {"name": "r²SCAN", "program": "dft", "known_error": "In our tests on 74 crystals, 83 quadrupole couplings of various elements lay typically 10% from the measured ones, and within 25% four times in five, though small ones can be far off."}, "notes": ["The gradients are for atoms at rest. Vzz is the tensor's principal value of largest size. A coupling is the size of eQVzz/h, for the isotope's tabulated quadrupole moment Q (Stone, IAEA, INDC(NDS)-0833, 2021)."], "caution": "Some of these results are doubtful; see the notes after them.", "structure": {"cell": {"a": 5.833, "b": 5.776, "c": 11.807, "beta": 97.94}, "sites": [["La", "2a", 0, 0, 0], ["Cu", "4h", 0, 0.268, 0.5], ["As", "4i", 0.4664, 0, 0.2037], ["O", "8j", 0.1699, 0.2785, 0.8789], ["Se", "4i", 0.2076, 0, 0.3845]], "relaxed_in": "r²SCAN", "starting_structure": "a calculated one from the Alexandria database"}, "values": {"sites": {"La": {"Vzz_1e21_V_per_m2": 3.48, "asymmetry": 0.89, "isotope": "139La", "quadrupole_coupling_size_MHz": 17.3, "highest_NQR_line_MHz": 3.39}, "Cu": {"Vzz_1e21_V_per_m2": 2.78, "asymmetry": 0.22, "Vzz_axis": "at 40° to its shortest bond (to Se)", "isotope": "63Cu", "quadrupole_coupling_size_MHz": 14.8, "highest_NQR_line_MHz": 7.44}, "As": {"Vzz_1e21_V_per_m2": -28.0, "asymmetry": 0.71, "isotope": "75As", "quadrupole_coupling_size_MHz": 211, "highest_NQR_line_MHz": 114}, "O": {"Vzz_1e21_V_per_m2": 8.17, "asymmetry": 0.59, "isotope": "17O", "quadrupole_coupling_size_MHz": 5.06, "highest_NQR_line_MHz": 1.43}, "Se": {"Vzz_1e21_V_per_m2": 2.34, "asymmetry": 0.79}}}, "ground_state": {"method": "r²SCAN", "program": "dft", "energy_above_hull_meV_per_atom": 87, "magnetic_order": "none"}, "notes_on_the_results": {"notes": ["By Löwdin's projections, Cu's d orbitals hold 9.73 electrons, and dxy + dx²−y² − (dxz + dyz)/2 − dz² is +0.07, with z along the axis of Vzz. These counts move charge from anions to cations, so they compare only between sites with like neighbours, and to about 0.03 electron. A positive imbalance makes Vzz more positive, but uneven p orbitals, which aren't counted, often outweigh it.", "At La, As, O and Se, a coarser mesh of k-points may change the gradient by up to a quarter, or by 0.04 × 10²¹ V/m² where it is small.", "Where the asymmetry is near 1, Vzz's sign and axis say little.", "The remaining notes are on the crystal's structure and ground state.", "The ground state's Fermi level lies about 0.5 eV below a gap of about 1.0 eV, with 1 hole between them for every 11 atoms."]}, "run_times": {"this_property": ["r²SCAN single point with electric field gradients, 2 runs (11 atoms): 15 s (486 k-points) and 24 s (968 k-points) on 16 vCPUs (AMD EPYC).", "r²SCAN single point (11 atoms, 486 k-points): 22 s on 16 vCPUs (AMD EPYC).", "Together these used 16 vCPU-minutes."]}}